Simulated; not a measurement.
{"formula": "Tb3Cu3Sb4", "space_group": "I-43d", "property": "point defect", "of": {"defect": "interstitial Cu"}, "method": {"name": "r²SCAN supercell at one k-point, searched from several starting structures in PBEsol, corrected for its size, and set against HSE06's band edges", "program": "VASP 6.6.1, with our DFT code for the band edges and the permittivity, and pydefect 0.10.1 for the correction"}, "notes": ["Where Cu has a partly filled d or f shell, its levels are less sure, since r²SCAN misplaces such a shell.", "Only its likeliest places were calculated, so a lower one may have been missed. Only the nearest neighbours are listed, so longer bonds may be left out.", "The remaining notes are on the crystal's structure and ground state.", "Tb is calculated as trivalent, with its 4f electrons held in the core, so their moment and levels are left out. Its PAW file is pslibrary's, regenerated with an added f projector that was set by agreement with VASP.", "With spin–orbit coupling a gap in r²SCAN is usually too narrow, so it needn't be nearer the real one than the gap without.", "The ground state's values with spin–orbit coupling are our DFT code's without it, plus the changes that VASP finds in r²SCAN, since our DFT code can't add it with our PAW files that hold 4f electrons in the core."], "caution": "Some of these results are doubtful; see the notes after them.", "values": {"host_band_gap_eV": 0.58, "stable_charges": [1, 0], "transition_levels": [{"charges": "+1/0", "above_valence_band_eV": 0.57, "below_conduction_band_eV": 0.01, "kind": "shallow donor"}], "formation_energy_with_fermi_level_at_valence_band_top_eV": {"+1": 0.95, "0": 1.52}, "formation_energy_with_fermi_level_in_mid_gap_eV": 1.24, "growth_for_these_energies": {"favours_the_defect": "most", "chemical_potentials_from_elements_at_0_K_eV": {"Cu": 0.0}, "in_equilibrium_with": ["elemental Cu"]}, "opposite_growth": {"chemical_potentials_from_elements_at_0_K_eV": {"Cu": -0.02}, "in_equilibrium_with": ["solid TbSb from the Materials Project", "solid TbCuSb₂ from the Materials Project"], "adds_to_formation_energy_eV": 0.02}}, "structure": {"cell": {"a": 9.564}, "sites": [["Tb", "12a", 0.375, 0, 0.25], ["Cu", "12b", 0.875, 0, 0.25], ["Sb", "16c", 0.0787, 0.0787, 0.0787]], "relaxed_in": "r²SCAN", "starting_structure": "a calculated one from the Materials Project"}, "ground_state": {"method": "r²SCAN", "program": "our DFT code", "energy_above_hull_meV_per_atom": 0, "magnetic_order_without_4f_moments": "none"}, "notes_on_the_results": {"notes": ["Charges from +3 to −1 were calculated, in a supercell of 60 atoms whose images lie 9.6 Å apart. There, at one mean-value k-point, away from Γ, VASP relaxed nine defect structures with PBEsol, and then, with r²SCAN, the best at each charge that the defect held. A relaxation stops, often at its first step in the second functional, once it is predicted to gain under 4 meV more in the first or 8 meV in the second, and that gain is counted. One that runs out of steps may have up to 50 meV left. The size correction (after Kumagai and Oba) uses a static permittivity of 27, from our DFT code's perturbation theory with r²SCAN. That functional gives this crystal a direct gap of only 0.46 eV, so the permittivity is a rough one, from a coarse k-mesh that avoids the points of high symmetry.", "Aligned by the mean electrostatic potential, HSE06's valence-band top lies 0.16 eV below r²SCAN's, and its conduction-band bottom 0.01 eV above r²SCAN's, whose gap is 0.41 eV with the supercell's settings. These values leave out spin–orbit coupling, which narrows the ground state's gap by 0.10 eV. The 4f electrons of Tb are held in the core, so any band edge, level or trapping that they would bring is left out. Unless it is said below, a deep level stays put while those edges move, so its depth changes by that edge's shift.", "The level (+1/0) is shallow: no deeper state of its electron was found by a search that began in PBEsol, and a hydrogen-like model with a calculated band mass of 0.27 free-electron masses binds it by under 0.01 eV.", "At a charge of +1, it has 2 Sb at 2.36 to 2.43 Å, 3 Tb at 2.77 to 2.80 Å and 3 Cu at 2.77 to 2.83 Å.", "The remaining notes are on the crystal's structure and ground state.", "The ground state's band edges weren't searched for again with spin–orbit coupling, so its gap with that may be too wide.", "Without spin–orbit coupling, a narrow gap in r²SCAN of a compound of Sb, Te, Hg or Tl can be too wide as well as too narrow."], "on_the_method": {"known_error": "This sort of defect wasn't checked systematically, but donors' levels deeper than 0.1 eV were 0.4 eV from measured ones on average, and anion vacancies' 0.6 eV; formation energies were 0.5 eV off for Schottky and Frenkel pairs, nearly all in halides, and a like calculation of neutral oxygen vacancies was 0.8 eV off."}}, "run_times": {"this_property": ["Our DFT code, r²SCAN single point (20 atoms, 3×3×3 k-mesh): 27 s on 4 vCPUs (Intel Xeon).", "Our DFT code, HSE06 single point with band energies (20 atoms, 32 k-points, bands at 1 k-point): 5.8 min on 16 vCPUs (Intel Xeon).", "Our DFT code, r²SCAN single point with band energies (20 atoms, 4×4×4 k-mesh, bands at 4 k-points): 62 s on 4 vCPUs (Intel Xeon).", "Our DFT code, r²SCAN DFPT permittivity and Born charges with their ground state (20 atoms, 3×3×3 k-mesh): 4.4 min on 16 vCPUs (AMD EPYC).", "Our DFT code, r²SCAN DFPT Γ-point phonons with their ground state (20 atoms, 3×3×3 k-mesh): 13 min on 16 vCPUs (AMD EPYC).", "pydefect, finite-size charge corrections, 9 runs: 2 to 3 s each on 4 vCPUs (AMD EPYC), summing to 19 s.", "Its runs, timed or not, include those on the perfect crystal, and any on an element, but not those behind its hull of competing phases."]}}